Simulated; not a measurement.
{"formula": "BaSrAu", "space_group": "C2/m", "property": "electric field gradients and quadrupole couplings", "method": {"name": "r²SCAN+rVV10", "program": "dft", "known_error": "In our tests on 74 crystals, 83 quadrupole couplings of various elements lay typically 10% from the measured ones, and within 25% four times in five, though small ones can be far off."}, "notes": ["The gradients are for atoms at rest. Vzz is the tensor's principal value of largest size. A coupling is the size of eQVzz/h, for the isotope's tabulated quadrupole moment Q (Stone, IAEA, INDC(NDS)-0833, 2021). The gradients are calculated with harder PAW data than usual, which can change the gradients at elements other than Au by about a tenth.", "Spin–orbit coupling is left out, which can move the gradients at and beside Au. In our tests it moved some heavy elements' by next to nothing, and Bi's in Bi₂Se₃ by over half."], "caution": "Some of these results are doubtful; see the notes after them.", "structure": {"cell": {"a": 16.788, "b": 4.597, "c": 7.983, "beta": 118.59}, "sites": [["Ba", "4i", 0.1284, 0, 0.2972], ["Sr", "4i", 0.3637, 0, 0.1994], ["Au", "4i", 0.2503, 0, 0.756]], "relaxed_in": "r²SCAN+rVV10", "starting_structure": "a calculated one from the Alexandria database"}, "values": {"sites": {"Ba": {"Vzz_1e21_V_per_m2": 1.0, "asymmetry": 0.84, "isotope": "137Ba", "quadrupole_coupling_size_MHz": 5.68, "highest_NQR_line_MHz": 3.16}, "Sr": {"Vzz_1e21_V_per_m2": 0.6, "asymmetry": 0.54, "isotope": "87Sr", "quadrupole_coupling_size_MHz": 4.41, "highest_NQR_line_MHz": 0.717}}}, "ground_state": {"method": "r²SCAN+rVV10", "program": "dft", "energy_above_hull_meV_per_atom": 44, "magnetic_order": "none"}, "notes_on_the_results": {"notes": ["At Au, a coarser mesh of k-points changes the gradient by 7%.", "By Löwdin's projections, Au's d orbitals hold 9.68 electrons, and dxy + dx²−y² − (dxz + dyz)/2 − dz² is −0.01, with z along the axis of Vzz. These counts move charge from anions to cations, so they compare only between sites with like neighbours, and to about 0.03 electron. A positive imbalance makes Vzz more positive, but uneven p orbitals, which aren't counted, often outweigh it.", "At Ba and Sr, a coarser mesh of k-points may change the gradient by up to a quarter, or by 0.04 × 10²¹ V/m² where it is small.", "Where the asymmetry is near 1, Vzz's sign and axis say little.", "The remaining notes are on the crystal's structure and ground state.", "Another structure of this formula, one built by analogy with a form of SrCaAu, in space group Pbca, lies 33 meV per atom below the crystal."]}, "run_times": {"this_property": ["r²SCAN+rVV10 single point with electric field gradients, 2 runs (6 atoms, 800 eV cutoff): 40 s (768 k-points) and 3.2 min (1,536 k-points) on 16 vCPUs.", "r²SCAN+rVV10 single point (6 atoms, 384 k-points): 29 s on 16 vCPUs (Intel Xeon).", "Together these used 69 vCPU-minutes."]}}